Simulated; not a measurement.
{"material": "amorphous C₄₃Si₃₆H₂₁ at 2.476 g/cm³", "nominal_atomic_percent": {"C": 43.0, "H": 21.0, "Si": 36.0}, "how_its_cells_were_made": "Learned potentials (NEPs) cooled 6 melts of about 114 atoms (starting temperature 3400 to 4000 K) at 8.5 to 120 K/ps, at the stated density. Of several coolings of each, the amorphous one of lowest energy was annealed by the learned potential PET-MAD. The amorphous ones were 6 from the NEP fitted to PBEsol. VASP, in r²SCAN+rVV10 without spin, then relaxed each glass's atoms at 0 K. Springs hindered gas molecules from forming while it was hot. The density is an input. So fast a quench leaves far more dangling bonds than a real film has, and the composition may really crystallise or unmix.", "cell": "Number 6 of 6. One cell's values scatter about the glass's.", "atoms_in_the_cell": {"C": 49, "H": 24, "Si": 41}, "structure": {"method": "A learned potential's quench, last relaxed in r²SCAN+rVV10 by our DFT code.", "cubic_cell_side_angstrom": 10.577, "positions_angstrom": {"C": [[7.93, 8.12, 7.21], [5.29, 6.85, 10.4], [2.84, 2.99, 8.42], [6.12, 3.74, 8.7], [7.71, 7.82, 1.54], [8.65, 3.46, 0.44], [4.03, 1.28, 10.52], [8.14, 0.28, 8.01], [0.61, 9.91, 3.82], [6.42, 9.84, 10.09], [0.77, 1.53, 6.29], [3.48, 2.39, 5.34], [5.62, 0.37, 4.64], [8.41, 2.6, 3.26], [10.39, 2.57, 8.93], [7.15, 3.24, 3.88], [9.36, 3.2, 8.29], [10.5, 7.09, 5.12], [5.8, 8.0, 4.33], [8.39, 1.24, 5.5], [9.51, 10.33, 1.67], [1.49, 4.53, 6.15], [7.3, 9.63, 7.28], [4.74, 0.76, 7.73], [9.03, 1.51, 4.15], [0.36, 6.94, 8.03], [2.94, 9.96, 6.03], [5.36, 7.69, 5.59], [8.12, 6.03, 3.56], [1.32, 7.72, 8.65], [3.66, 7.11, 0.21], [4.17, 4.12, 0.31], [8.85, 0.76, 0.68], [9.48, 8.91, 9.73], [1.05, 1.72, 1.23], [10.4, 7.36, 1.95], [8.35, 9.14, 4.51], [4.12, 8.66, 8.18], [5.1, 5.63, 2.79], [6.01, 1.72, 1.76], [10.46, 9.62, 6.78], [3.59, 5.63, 8.38], [4.22, 2.8, 4.09], [1.97, 9.64, 0.94], [2.49, 7.58, 3.08], [1.67, 0.25, 8.89], [4.84, 9.3, 1.7], [9.38, 4.79, 0.84], [3.44, 2.85, 2.76]], "H": [[3.21, 7.65, 3.9], [7.46, 1.15, 7.92], [9.42, 3.42, 7.23], [7.29, 3.55, 4.92], [7.93, 2.12, 5.96], [8.51, 6.25, 9.19], [2.66, 7.22, 6.24], [7.18, 5.66, 6.19], [0.63, 6.93, 1.34], [2.46, 6.51, 2.83], [1.33, 9.03, 0.28], [10.46, 4.69, 3.86], [1.52, 4.83, 10.11], [9.89, 5.2, 10.54], [10.22, 4.52, 1.49], [1.15, 4.25, 2.26], [2.71, 5.05, 4.17], [6.9, 9.8, 2.85], [7.09, 4.64, 1.55], [3.9, 3.03, 6.15], [6.34, 3.65, 7.61], [9.19, 3.35, 3.11], [10.05, 1.88, 4.34], [9.17, 4.82, 5.84]], "Si": [[5.35, 0.24, 0.72], [9.52, 5.56, 4.59], [5.43, 5.7, 8.79], [4.24, 0.73, 5.87], [3.18, 10.25, 7.92], [7.23, 10.34, 5.48], [5.81, 1.98, 3.65], [8.2, 10.32, 9.79], [1.64, 2.89, 2.64], [2.81, 4.42, 7.31], [9.36, 8.62, 1.03], [0.72, 7.98, 3.53], [9.6, 0.7, 6.79], [4.59, 5.67, 1.06], [7.49, 7.78, 3.5], [0.86, 6.15, 6.4], [9.36, 10.34, 3.53], [6.53, 6.82, 6.86], [1.34, 1.89, 8.05], [9.08, 7.51, 8.57], [6.17, 8.3, 0.61], [3.78, 8.31, 6.35], [4.4, 2.63, 1.21], [5.69, 9.78, 8.36], [5.51, 9.57, 3.37], [3.23, 8.42, 1.51], [8.81, 6.29, 1.85], [7.86, 3.55, 9.34], [3.94, 4.53, 3.55], [4.5, 2.21, 8.91], [6.74, 4.89, 2.98], [2.89, 4.4, 9.74], [1.19, 10.34, 5.6], [10.07, 2.14, 0.18], [3.14, 7.32, 9.02], [0.44, 9.39, 8.63], [0.78, 10.56, 2.03], [7.82, 2.14, 1.52], [2.3, 0.66, 0.04], [1.57, 2.86, 5.22], [9.34, 8.39, 5.91]]}}, "density": {"method": "It's an input.", "g_per_cm3": 2.48}, "pressure": {"method": "The static pressure at that density, in r²SCAN+rVV10 by our DFT code.", "known_error": "It was within 1.5 GPa of VASP's in 19 films. It depends on the quench, and isn't a prediction of a deposited film's stress.", "gpa": -0.5}, "thermal_conductivity": {"method": "Calculated by the harmonic theory of Allen and Feldman, in r²SCAN+rVV10 without spin, by our plane-wave PAW DFT code. That relaxed the cell's atoms again at its volume, to 0.003 eV/Å, and found its force constants by perturbation theory, at 500 eV and the k-point (¼, ¼, ¼). They were interpolated to 4×4×4 wavevectors, with the long-ranged forces of the Born charges. A mode's diffusivity sums its couplings to the others by the heat flux, and we gave that sum's delta function a Gaussian's standard deviation of 1.9 meV, which is four spacings of the lower half of the modes. The modes have Bose–Einstein statistics, and the structure is frozen at every temperature. Anharmonicity, the long free paths of sound waves, any electrons' heat and a film's interfaces are left out.", "known_error": "It failed its check, and can read far too low. For 17 films of silicon nitride, silicon and carbon at room temperature, it gave a median 0.7 of the measured value, and 0.4 to 1.0 for eight in ten. It told them apart no better than one constant does. Hydrogenated silicon came out at a third of the measured value, and a bulk diamond-like carbon at under a tenth. Three carbon films read 0.8 to 1.5 at room temperature, and 0.4 to 0.9 at 100 K.", "cautions": ["Some of these results are doubtful; see the notes after them."], "at_300_k_w_per_m_k": 1.06, "along_x_y_and_z_at_300_k_w_per_m_k": [1.07, 0.967, 1.14], "by_temperature_w_per_m_k": {"100 K": 0.43, "150 K": 0.672, "200 K": 0.847, "250 K": 0.97, "300 K": 1.06, "400 K": 1.17, "500 K": 1.24, "600 K": 1.28}, "notes_on_the_results": {"cautions": ["In this cell, halving or doubling the Gaussian changes the value at 100 K by 19%."]}}, "dielectric_response": {"method": "Perturbation theory in r²SCAN+rVV10 by our DFT code, on a shifted 2×2×2 mesh, with the ions' part from the harmonic modes at Γ. One soft mode can dominate that part in a cell.", "known_error": "These weren't checked against measurements, and defect levels in a quenched cell's gap can inflate them. In 16 cells the electronic constant was a median 7% above that of a method in VASP, and the static one 11%.", "electronic_dielectric_constant": 7.31, "static_dielectric_constant": 10.8, "mean_born_charges_e": {"C": -2.0, "H": -0.28, "Si": 2.55}}, "run_times": ["r²SCAN+rVV10 relaxation, perturbation theory with a field and Allen–Feldman sums in our DFT code (114 atoms): 594 s on 16 vCPUs (AMD EPYC)."]}